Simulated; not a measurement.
{"formula": "Na2Ni3F8", "space_group": "C2/m", "property": "relaxed structure and formation energy", "method": {"name": "r²SCAN+U (U = 2.4 eV on Ni)", "program": "dft", "known_error": "On oxides and halides with a U in our tests, it missed measured formation enthalpies by 0.03 eV per atom and volumes by 1% on average. Its competing phases and elements may have used any of our builds. Put on one zero, their energies agreed within 0.13 meV per atom in nine of ten, but about one magnetic run in fifty ended in another state."}, "notes": ["A learned potential took the relaxation's first steps, and DFT finished it. No distortion of lower symmetry was looked for, except any that an order of spins or orbitals brings, so the crystal may be unstable against one.", "The hull is built from a list of measured and predicted phases of these elements, in the same method. Most of those were relaxed by a learned potential and then loosely by DFT, which in a few left the potential's cell as it was.", "The energies of the metals with a U, and of O₂, F₂ and Cl₂, each have a shift that is fitted to measured formation enthalpies.", "In our tests on fluorides of Cr and Co, the method favoured the metal's higher valence by about 0.2 eV per metal atom, which bears on the energy above the hull.", "A label such as Ni1 counts that element's sites, in the structure's order.", "The formation energy is relative to bcc Na, Ni's fitted energy and F₂'s fitted energy.", "Our list of phases has no other structure of this formula, so none was compared.", "In our tests on five chlorides and bromides, the gap in r²SCAN with a U was up to 1.5 eV too narrow. We have tested no fluoride, whose gap may be several eV too narrow.", "r²SCAN+U can choose the wrong magnetic order, or give one to a crystal that really has none."], "caution": "Some of these results are doubtful; see the notes after them.", "values": {"formation_energy_eV_per_atom": -2.515, "energy_above_hull_meV_per_atom": 26, "band_gap_eV": 5.01, "gap_is_direct": false, "least_direct_gap_eV": 5.09, "density_g_per_cm3": 3.8, "volume_Å3_per_atom": 12.57, "magnetic_order": "ferromagnetic", "kind_of_order_is_decided_in_this_method": false, "net_moment_μB_per_formula_unit": 6.0, "dimensions_of_bonding": 3, "is_polar": false, "nearest_neighbours_Å": {"Ni–F": 1.98, "Na–F": 2.24}, "neighbours": {"Na": "6 F at 2.24 to 2.41 Å [NaF₆ trigonal prism]", "Ni1": "6 F (4 at 2.00 and 2 at 2.04 Å) [NiF₆ octahedron, angles 83 to 97°]", "Ni2": "6 F (2 at 1.98, 2 at 2.00 and 2 at 2.07 Å) [NiF₆ octahedron, angles 81 to 98°]", "F1": "3 Ni (1 at 2.04 and 2 at 2.07 Å) and 1 Na at 2.41 Å", "F2": "2 Ni at 1.98 Å (96° apart) and 1 Na at 2.24 Å", "F3": "2 Ni at 2.00 Å (98° apart) and 2 Na at 2.26 and 2.40 Å"}, "shortest_distances_of_other_pairs_Å": {"Ni–Ni": 2.94, "Na–Ni": 3.36, "Na–Na": 3.59}, "lowest_mixture_of_other_formulas": [{"formula": "NaNiF3", "space_group": "Pnma", "share_of_atoms": 0.769, "formation_energy_eV_per_atom": -2.61, "structure_is_from": "the Materials Project"}, {"formula": "NiF2", "space_group": "P4_2/mnm", "share_of_atoms": 0.231, "formation_energy_eV_per_atom": -2.309, "structure_is_from": "the Materials Project"}], "energy_above_that_mixture_meV_per_atom": 26}, "structure": {"cell": {"a": 11.016, "b": 6.092, "c": 5.171, "beta": 109.7}, "sites": [["Na", "4i", 0.2768, 0, 0.8438], ["Ni", "2a", 0, 0, 0], ["Ni", "4h", 0, 0.2583, 0.5], ["F", "4i", 0.1015, 0, 0.4116], ["F", "4i", 0.394, 0, 0.5647], ["F", "8j", 0.1077, 0.224, 0.8957]], "relaxed_in": "r²SCAN+U (U = 2.4 eV on Ni)", "before_relaxation": {"source": "a calculated one from the Alexandria database", "space_group": "C2/m", "cell": {"a": 11.104, "b": 6.168, "c": 5.24, "beta": 109.68}, "sites": [["Na", "4i", 0.2788, 0, 0.844], ["Ni", "2a", 0, 0, 0], ["Ni", "4h", 0, 0.2586, 0.5], ["F", "4i", 0.1013, 0, 0.4105], ["F", "4i", 0.3934, 0, 0.5623], ["F", "8j", 0.1071, 0.2231, 0.8947]]}}, "notes_on_the_results": {"notes": ["Another state ties with parallel spins, which are shown by convention.", "Through its 6 F, Na shares edges with 2 Na and 3 Ni, and corners with 7 Ni. Through its 6 F, Ni1 shares edges with 2 Na and 4 Ni, and corners with 6 Na. Through its 6 F, Ni2 shares edges with 2 Na and 4 Ni, and corners with 4 Na.", "The relaxed crystal is itself among the listed phases, one from Alexandria.", "The magnetic order is undecided, since the lowest states are too close to rank with confidence.", "Occupations of the d shells' natural orbitals, out of 1 for each spin, with U = 2.4 eV on Ni: Ni1, majority 1.00 × 5 and minority 1.00 × 3, 0.11, 0.10; Ni2, majority 1.00 × 5 and minority 1.00 × 3, 0.11, 0.10.", "The band gap runs from the top of the valence bands at the zone-boundary point k = (0, 0, 0.5) in the majority spin to the bottom of the conduction bands at a point near k = (0, 0.46, 0.5) in the other. The least direct gap within one spin lies at a point near k = (0.17, 0, −0.44). Here k is in the reciprocal axes of the conventional cell."]}, "run_times": {"relaxation_and_ground_state": ["The learned potential PET-OMat, first guess at the structure, which DFT may not use (13 atoms): 11 s on 4 vCPUs (AMD EPYC).", "r²SCAN+U single point, 9 runs (13 atoms): from 16 s to 25 s (both of those: 60 k-points, spin-polarised, light settings) on 4 vCPUs (Intel Xeon), summing to 2.9 min.", "r²SCAN+U single point, 14 runs (spin-polarised): from 5 s (26 atoms, 30 k-points, light settings) to 50 s (26 atoms, 108 k-points) on 16 vCPUs, summing to 3.2 min.", "r²SCAN+U relaxation (13 atoms, 60 k-points, spin-polarised, 5 steps): 9 s on 16 vCPUs (Intel Xeon).", "r²SCAN+U single point with band energies, 3 runs (13 atoms, 216 k-points, spin-polarised): from 7 s (bands at 10 k-points) to 21 s (bands at 114 k-points) on 16 vCPUs, summing to 43 s.", "Together these used 78 vCPU-minutes."]}}